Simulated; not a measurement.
{"formula": "VW2Se4S2", "space_group": "P3m1", "property": "plasma frequency and Fermi velocity", "method": {"name": "r²SCAN+rVV10", "program": "The DFT code and BoltzTraP2 26.3.1", "known_error": "In our tests on 28 metals, its plasma frequencies missed the measured ones by 13% in the median and were mostly too high, most of all in the magnets Fe and FeSn, at 1.7 and 2.6 times the measured."}, "notes": ["BoltzTraP2 interpolated the bands from 2555 irreducible k-points. The sums over the Fermi surface are at 300 K, without spin–orbit coupling. The plasma frequency is Drude's, unscreened. All electrons are taken to have one mean free path λ, which isn't calculated. Correlations that make electrons heavier are left out.", "These are the figures of the magnetic order that is given, and can change much with that order.", "The remaining notes are on the crystal's structure and ground state.", "r²SCAN+rVV10 can give a metal moments that are too large, or that the real one lacks, and can choose the wrong order."], "caution": "Some of these results are doubtful; see the notes after them.", "values": {"plasma_frequency_eV": 0.69, "rms_fermi_velocity_1e5_m_per_s": 1.94, "resistivity_times_mean_free_path_1e-16_ohm_m2": 208, "lowest_plasma_frequency_eV": 0.22, "highest_plasma_frequency_eV": 0.84, "resistivity_times_mean_free_path_along_best_axis_1e-16_ohm_m2": 145, "resistivity_times_mean_free_path_along_worst_axis_1e-16_ohm_m2": null, "spin_polarisation_of_current_percent": 57}, "structure": {"cell": {"a": 3.267, "c": 19.731}, "sites": [["V", "1a", 0, 0, 0], ["W", "1a", 0, 0, 0.3481], ["W", "1b", "1/3", "2/3", 0.6815], ["Se", "1a", 0, 0, 0.5965], ["Se", "1a", 0, 0, 0.7665], ["Se", "1b", "1/3", "2/3", 0.2631], ["Se", "1b", "1/3", "2/3", 0.433], ["S", "1b", "1/3", "2/3", 0.0739], ["S", "1b", "1/3", "2/3", 0.926]], "relaxed_in": "r²SCAN+rVV10", "starting_structure": "a calculated one from the Alexandria database"}, "ground_state": {"method": "r²SCAN+rVV10", "program": "dft", "energy_above_hull_meV_per_atom": 52, "magnetic_order": "ferromagnetic", "kind_of_order_is_decided_in_this_method": false}, "notes_on_the_results": {"notes": ["The plasma frequency is 0.84 eV in the ab plane and 0.22 along c, with a root mean square of 0.69.", "The resistivity times λ is 145 × 10⁻¹⁶ Ω m² in the ab plane and 1500 along c, with a harmonic mean of 208. A product of over 999 isn't given as a value, since it is only rough, and the k-mesh's noise can make it far too low.", "The mean plasma frequency is 0.61 eV for the majority spin and 0.32 eV for the minority spin, which add in squares. In these sums the two spins have 0.07 and 0.03 states per eV and atom, with root-mean-square velocities of 2.09 and 1.57 × 10⁵ m/s. With one relaxation time, the current's spin polarisation is 57%, in favour of the majority spin.", "In this method it has few carriers, whose number rests on a slight overlap of the bands, so these figures are only rough.", "The remaining notes are on the crystal's structure and ground state.", "The magnetic order is undecided, since the lowest states are too close to rank with confidence.", "The ground state's bands, in r²SCAN+rVV10, touch or overlap only slightly, and that functional can close a real gap.", "Spin–orbit coupling takes the ground state's density of states at the Fermi level from 0.11 to 0.14 per eV per atom."]}, "run_times": {"this_property": ["r²SCAN+rVV10 single point with band energies, 11 runs (9 atoms, 450 k-points, spin-polarised): from 17 s (bands at 54 k-points) to 1.9 min (bands at 851 k-points) on 16 vCPUs (AMD EPYC), summing to 12 min.", "BoltzTraP2, band interpolation and Boltzmann transport, 5 runs (9 atoms, 7 bands): from 2 s (54 irreducible k-points) to 37 s (2,555 irreducible k-points) on 4 vCPUs (AMD EPYC), summing to 52 s.", "Together these used 3.3 vCPU-hours."]}}